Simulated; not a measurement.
{"material": "amorphous Fe₇₂Si₁₅Zr₁₃", "nominal_atomic_percent": {"Fe": 72.0, "Si": 15.0, "Zr": 13.0}, "how_its_cells_were_made": "The learned potential PET-OMat-S 1.0 cooled 4 melts of about 100 atoms (starting temperature 1900 to 2100 K) at 20 to 23 K/ps, with its pressure corrected to DFT's, to 45% of their starting temperature, and then to 300 K in a few ps. VASP, in r²SCAN at one k-point, with collinear spin from a ferromagnetic start, then relaxed each glass's atoms and volume at 0 K. So fast a quench leaves more disorder than a real glass has, and the composition may really crystallise or unmix.", "cell": "Number 2 of 3. One cell's values scatter about the glass's.", "atoms_in_the_cell": {"Fe": 72, "Si": 15, "Zr": 13}, "structure": {"method": "A learned potential's quench, relaxed in r²SCAN by VASP.", "cubic_cell_side_angstrom": 10.993, "positions_angstrom": {"Fe": [[6.98, 6.02, 2.97], [5.36, 5.32, 0.96], [4.74, 6.78, 9.64], [7.54, 5.71, 7.58], [2.63, 2.01, 7.64], [6.8, 1.66, 8.04], [2.89, 4.47, 7.55], [6.14, 1.47, 5.28], [5.81, 9.22, 5.78], [9.75, 6.68, 3.18], [9.1, 4.9, 9.41], [0.46, 5.45, 9.17], [5.81, 8.3, 3.53], [3.41, 8.07, 4.2], [8.47, 10.75, 1.96], [0.36, 3.55, 7.82], [2.48, 0.23, 9.57], [0.84, 4.74, 2.88], [8.76, 0.91, 4.3], [4.3, 3.15, 5.66], [10.25, 2.81, 3.98], [7.47, 3.34, 4.19], [8.65, 2.13, 2.2], [0.02, 3.0, 1.47], [2.71, 1.23, 5.34], [9.86, 7.78, 0.99], [8.83, 2.51, 9.13], [8.03, 6.05, 0.73], [8.38, 5.36, 5.28], [10.46, 5.47, 0.7], [2.57, 2.62, 1.07], [10.23, 7.33, 5.6], [5.25, 4.11, 3.42], [5.12, 5.36, 7.81], [10.91, 9.83, 1.19], [10.28, 10.46, 6.68], [3.33, 7.02, 0.43], [2.08, 2.84, 9.74], [8.74, 0.19, 8.64], [6.16, 10.07, 1.7], [4.18, 0.52, 1.26], [3.07, 5.1, 4.69], [6.56, 3.72, 6.59], [4.36, 1.76, 10.03], [3.85, 4.45, 10.16], [1.16, 5.74, 6.72], [8.85, 3.52, 0.35], [0.1, 1.31, 8.91], [7.08, 6.97, 9.65], [4.77, 10.64, 3.78], [9.72, 0.99, 0.05], [1.07, 9.02, 5.5], [3.99, 2.02, 3.33], [4.01, 8.91, 1.92], [1.73, 4.98, 0.25], [9.62, 7.18, 9.65], [3.19, 4.62, 2.11], [2.52, 8.72, 9.14], [1.3, 6.71, 4.58], [7.92, 8.3, 2.31], [4.92, 2.89, 1.09], [1.38, 3.4, 5.51], [1.78, 10.37, 7.38], [5.95, 7.61, 1.0], [6.69, 9.97, 8.34], [0.92, 7.41, 10.55], [6.38, 1.42, 2.77], [1.6, 2.35, 3.31], [0.27, 0.67, 4.73], [0.59, 7.8, 7.79], [1.12, 0.81, 0.46], [9.14, 4.5, 2.69]], "Si": [[7.77, 10.97, 6.4], [10.62, 0.82, 2.46], [0.65, 1.46, 6.74], [7.9, 7.66, 4.66], [4.41, 6.52, 2.77], [4.72, 3.0, 8.08], [3.35, 9.95, 5.52], [6.99, 3.78, 1.74], [9.89, 5.81, 7.41], [10.62, 4.98, 4.95], [2.21, 9.51, 0.4], [10.84, 3.36, 10.17], [2.53, 6.33, 9.12], [7.16, 10.26, 3.93], [5.87, 7.77, 7.75]], "Zr": [[4.85, 9.5, 10.26], [4.59, 0.2, 7.56], [10.0, 9.35, 3.78], [5.71, 6.11, 5.35], [6.92, 1.19, 10.9], [2.1, 10.55, 3.0], [6.56, 4.12, 9.81], [8.03, 9.24, 10.68], [10.95, 9.75, 9.56], [1.42, 7.38, 2.17], [9.12, 2.56, 6.48], [3.3, 7.57, 6.82], [8.56, 8.4, 7.33]]}}, "density": {"method": "The volume that VASP's r²SCAN gave after the learned potential's quench.", "known_error": "Against 31 measured amorphous metals it was 3% high on average, and its root-mean-square error in a change was 9%.", "g_per_cm3": 7.04}}